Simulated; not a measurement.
{"series": "Wurtzites with 8 Ga on cation sites, in a cell of 48 formula units, stress-free", "what_changes": "the host", "about": "These values are gathered from the members' own records, and the series may have further members that aren't given here. A pair of members is compared in the methods that have both. The methods disagree on it if two put it in opposite orders, each by more than any stated margin, and it's otherwise too close to tell if one is within that margin. Signs are counted likewise. A percentage is null where the mean size is within the margin. Agreement between methods doesn't show that they're right.", "quantities": [{"quantity": "the rock salt phase's energy over the wurtzite phase's, in meV per formula unit", "methods_and_checks": ["DFT, from structures that the learned potential PET-MAD proposed. Each semilocal functional has its own relaxations, and any other method is a single point on those of r²SCAN+rVV10. Rock salt's cations are always quasi-random. The nearest checks against measurements follow, for r²SCAN+rVV10. The dopant's share past which rock salt is lower than wurtzite, against where it first appears in films: 33% off on 4 values (mark 25%). This missed our marks. It's 49% against 35 to 40% in AlScN, 37% against 58% in ZnMgO, and 19% against 30% in AlCrN."], "members": [{"member": "AlN", "r²SCAN+rVV10": 426.7, "r²SCAN": 470.5, "PBEsol": 341.8, "LDA": 333.9, "HSE06": 426.9}, {"member": "Al0.75Sc0.25N", "r²SCAN+rVV10": 241.1, "r²SCAN": 288.4, "PBEsol": 169.2, "LDA": 152.4, "HSE06": 256.3}, {"member": "Al0.67Sc0.33N", "r²SCAN+rVV10": 175.6, "r²SCAN": 223.7, "PBEsol": 111.8, "LDA": 92.2, "HSE06": 195.4}, {"member": "Al0.83Sc0.17N", "r²SCAN+rVV10": 301.7, "r²SCAN": 347.9, "PBEsol": 223.9, "LDA": 210.0, "HSE06": 311.6}], "agreement": {"margin": 2.0, "all methods": {"on_each_member's_sign": {"agree": 4, "disagree": 0}, "on_each_pair's_order": {"agree": 6, "disagree": 0}}, "r²SCAN against r²SCAN+rVV10": {"on_each_member's_sign": {"agree": 4, "disagree": 0}, "on_each_pair's_order": {"agree": 6, "disagree": 0}, "mean_difference": 46.3, "mean_absolute_difference_as_percent_of_the_mean_size": 16.2, "mean_absolute_difference_in_changes_between_members_as_percent_of_their_mean_size": 1.7}, "PBEsol against r²SCAN+rVV10": {"on_each_member's_sign": {"agree": 4, "disagree": 0}, "on_each_pair's_order": {"agree": 6, "disagree": 0}, "mean_difference": -74.6, "mean_absolute_difference_as_percent_of_the_mean_size": 26.1, "mean_absolute_difference_in_changes_between_members_as_percent_of_their_mean_size": 8.5}, "LDA against r²SCAN+rVV10": {"on_each_member's_sign": {"agree": 4, "disagree": 0}, "on_each_pair's_order": {"agree": 6, "disagree": 0}, "mean_difference": -89.1, "mean_absolute_difference_as_percent_of_the_mean_size": 31.1, "mean_absolute_difference_in_changes_between_members_as_percent_of_their_mean_size": 3.8}, "HSE06 against r²SCAN+rVV10": {"on_each_member's_sign": {"agree": 4, "disagree": 0}, "on_each_pair's_order": {"agree": 6, "disagree": 0}, "mean_difference": 11.3, "mean_absolute_difference_as_percent_of_the_mean_size": 3.9, "mean_absolute_difference_in_changes_between_members_as_percent_of_their_mean_size": 7.9}}}, {"quantity": "the wurtzite phase's gap, in eV", "methods_and_checks": ["DFT, from structures that the learned potential PET-MAD proposed. Each semilocal functional has its own relaxations, and any other method is a single point on those of r²SCAN+rVV10. The gap counts a defect's level. The nearest checks against measurements follow. The HSE06 gap, against AlScN, AlBN, AlYN and ZnMgO films: 12% off on 13 values (mark 10%); the changes are 39% off; 7 of 8 go the right way. This missed our marks."], "members": [{"member": "AlN", "r²SCAN+rVV10": 4.37, "r²SCAN": 4.38, "PBEsol": 3.67, "LDA": 3.96, "HSE06": 5.16}, {"member": "Al0.75Sc0.25N", "r²SCAN+rVV10": 3.93, "r²SCAN": 3.95, "PBEsol": 3.43, "LDA": 3.43, "HSE06": 4.79}, {"member": "Al0.67Sc0.33N", "r²SCAN+rVV10": 3.7, "r²SCAN": 3.75, "PBEsol": 3.23, "LDA": 3.19, "HSE06": 4.58}, {"member": "Al0.83Sc0.17N", "r²SCAN+rVV10": 4.14, "r²SCAN": 4.15, "PBEsol": 3.52, "LDA": 3.73, "HSE06": 4.92}], "agreement": {"margin": 0.03, "all methods": {"on_each_member's_sign": {"agree": 4, "disagree": 0}, "on_each_pair's_order": {"agree": 6, "disagree": 0}}, "r²SCAN against r²SCAN+rVV10": {"on_each_member's_sign": {"agree": 4, "disagree": 0}, "on_each_pair's_order": {"agree": 6, "disagree": 0}, "mean_difference": 0.0225, "mean_absolute_difference_as_percent_of_the_mean_size": 0.6, "mean_absolute_difference_in_changes_between_members_as_percent_of_their_mean_size": 5.9}, "PBEsol against r²SCAN+rVV10": {"on_each_member's_sign": {"agree": 4, "disagree": 0}, "on_each_pair's_order": {"agree": 6, "disagree": 0}, "mean_difference": -0.573, "mean_absolute_difference_as_percent_of_the_mean_size": 14.2, "mean_absolute_difference_in_changes_between_members_as_percent_of_their_mean_size": 36.5}, "LDA against r²SCAN+rVV10": {"on_each_member's_sign": {"agree": 4, "disagree": 0}, "on_each_pair's_order": {"agree": 6, "disagree": 0}, "mean_difference": -0.458, "mean_absolute_difference_as_percent_of_the_mean_size": 11.3, "mean_absolute_difference_in_changes_between_members_as_percent_of_their_mean_size": 17.6}, "HSE06 against r²SCAN+rVV10": {"on_each_member's_sign": {"agree": 4, "disagree": 0}, "on_each_pair's_order": {"agree": 6, "disagree": 0}, "mean_difference": 0.828, "mean_absolute_difference_as_percent_of_the_mean_size": 20.5, "mean_absolute_difference_in_changes_between_members_as_percent_of_their_mean_size": 16.7}}}, {"quantity": "the barrier to uniform reversal by the layered hexagonal structure, in meV per formula unit", "methods_and_checks": ["DFT, from structures that the learned potential PET-MAD proposed. Each semilocal functional has its own relaxations, and any other method is a single point on those of r²SCAN+rVV10. A barrier is its top over the starting state, so it leaves out the larger climb from any lower structure on the way. Barriers have no measured values. The nearest checks against measurements follow, for r²SCAN+rVV10. The steepest slope of a uniform reversal's energy against its polarisation, in stress-free cells, against alloy films' coercive fields: 4.0 times as large on 9 values (mark 50%). This missed our marks. In clamped AlScN it's 6 times. Films switch by nuclei and moving walls. That slope's relative changes, against those of coercive fields: the changes are 39% off; 12 of 14 go the right way. This met our marks."], "members": [{"member": "AlN", "r²SCAN+rVV10": 289.1, "r²SCAN": 299.1, "PBEsol": 256.5, "LDA": 258.2, "HSE06": 287.9}, {"member": "Al0.75Sc0.25N", "r²SCAN+rVV10": 166.2, "r²SCAN": 177.1, "PBEsol": 131.9, "LDA": 127.4, "HSE06": 166.2}, {"member": "Al0.67Sc0.33N", "r²SCAN+rVV10": 120.6, "r²SCAN": 131.6, "PBEsol": 89.8, "LDA": 83.5, "HSE06": 121.5}, {"member": "Al0.83Sc0.17N", "r²SCAN+rVV10": 204.0, "r²SCAN": 214.8, "PBEsol": 168.5, "LDA": 165.5, "HSE06": 203.2}], "agreement": {"margin": 2.0, "all methods": {"on_each_member's_sign": {"agree": 4, "disagree": 0}, "on_each_pair's_order": {"agree": 6, "disagree": 0}}, "r²SCAN against r²SCAN+rVV10": {"on_each_member's_sign": {"agree": 4, "disagree": 0}, "on_each_pair's_order": {"agree": 6, "disagree": 0}, "mean_difference": 10.7, "mean_absolute_difference_as_percent_of_the_mean_size": 5.5, "mean_absolute_difference_in_changes_between_members_as_percent_of_their_mean_size": 0.6}, "PBEsol against r²SCAN+rVV10": {"on_each_member's_sign": {"agree": 4, "disagree": 0}, "on_each_pair's_order": {"agree": 6, "disagree": 0}, "mean_difference": -33.3, "mean_absolute_difference_as_percent_of_the_mean_size": 17.1, "mean_absolute_difference_in_changes_between_members_as_percent_of_their_mean_size": 2.9}, "LDA against r²SCAN+rVV10": {"on_each_member's_sign": {"agree": 4, "disagree": 0}, "on_each_pair's_order": {"agree": 6, "disagree": 0}, "mean_difference": -36.3, "mean_absolute_difference_as_percent_of_the_mean_size": 18.6, "mean_absolute_difference_in_changes_between_members_as_percent_of_their_mean_size": 4.6}, "HSE06 against r²SCAN+rVV10": {"on_each_member's_sign": {"agree": 4, "disagree": 0}, "on_each_pair's_order": {"agree": 6, "disagree": 0}, "mean_difference": -0.275, "mean_absolute_difference_as_percent_of_the_mean_size": 0.4, "mean_absolute_difference_in_changes_between_members_as_percent_of_their_mean_size": 1.3}}}, {"quantity": "the barrier on the lowest free path found, in meV per formula unit", "methods_and_checks": ["DFT, from structures that the learned potential PET-MAD proposed. Each semilocal functional has its own relaxations, and any other method is a single point on those of r²SCAN+rVV10. A barrier is its top over the starting state, so it leaves out the larger climb from any lower structure on the way. On a free path the rows of atoms needn't reverse in step, so its barrier depends on the cell's size. The main method is r²SCAN+rVV10. The other methods have only the saddle that is highest in the main one. Barriers have no measured values. The nearest checks against measurements follow, for r²SCAN+rVV10. The steepest slope of a uniform reversal's energy against its polarisation, in stress-free cells, against alloy films' coercive fields: 4.0 times as large on 9 values (mark 50%). This missed our marks. In clamped AlScN it's 6 times. Films switch by nuclei and moving walls. That slope's relative changes, against those of coercive fields: the changes are 39% off; 12 of 14 go the right way. This met our marks."], "members": [{"member": "AlN", "r²SCAN+rVV10": 97.4, "r²SCAN": 93.3, "PBEsol": 94.3, "LDA": 98.6, "HSE06": 93.2}, {"member": "Al0.75Sc0.25N", "r²SCAN+rVV10": 79.9, "r²SCAN": 76.3, "PBEsol": 76.8, "LDA": 79.8, "HSE06": 75.0}, {"member": "Al0.67Sc0.33N", "r²SCAN+rVV10": 70.2, "r²SCAN": 67.9, "PBEsol": 66.4, "LDA": 68.1, "HSE06": 66.7}, {"member": "Al0.83Sc0.17N", "r²SCAN+rVV10": 79.7, "r²SCAN": 76.8, "PBEsol": 76.4, "LDA": 79.7, "HSE06": 76.1}], "agreement": {"margin": 2.0, "all methods": {"on_each_member's_sign": {"agree": 4, "disagree": 0}, "on_each_pair's_order": {"agree": 5, "disagree": 0, "too_close_to_tell": 1}}, "r²SCAN against r²SCAN+rVV10": {"on_each_member's_sign": {"agree": 4, "disagree": 0}, "on_each_pair's_order": {"agree": 5, "disagree": 0, "too_close_to_tell": 1}, "mean_difference": -3.23, "mean_absolute_difference_as_percent_of_the_mean_size": 3.9, "mean_absolute_difference_in_changes_between_members_as_percent_of_their_mean_size": 7.5}, "PBEsol against r²SCAN+rVV10": {"on_each_member's_sign": {"agree": 4, "disagree": 0}, "on_each_pair's_order": {"agree": 5, "disagree": 0, "too_close_to_tell": 1}, "mean_difference": -3.33, "mean_absolute_difference_as_percent_of_the_mean_size": 4.1, "mean_absolute_difference_in_changes_between_members_as_percent_of_their_mean_size": 2.8}, "LDA against r²SCAN+rVV10": {"on_each_member's_sign": {"agree": 4, "disagree": 0}, "on_each_pair's_order": {"agree": 5, "disagree": 0, "too_close_to_tell": 1}, "mean_difference": -0.25, "mean_absolute_difference_as_percent_of_the_mean_size": 1.0, "mean_absolute_difference_in_changes_between_members_as_percent_of_their_mean_size": 12.2}, "HSE06 against r²SCAN+rVV10": {"on_each_member's_sign": {"agree": 4, "disagree": 0}, "on_each_pair's_order": {"agree": 5, "disagree": 0, "too_close_to_tell": 1}, "mean_difference": -4.05, "mean_absolute_difference_as_percent_of_the_mean_size": 5.0, "mean_absolute_difference_in_changes_between_members_as_percent_of_their_mean_size": 5.9}}}, {"quantity": "the polarisation that reverses by the layered hexagonal structure, in μC/cm²", "methods_and_checks": ["DFT, from structures that the learned potential PET-MAD proposed. Each semilocal functional has its own relaxations, and any other method is a single point on those of r²SCAN+rVV10. The nearest checks against measurements follow, for r²SCAN+rVV10. The polarisation, against the remanent one of AlScN, AlBN, AlYN, AlGdN, GaScN and ZnMgO films: 7% off on 15 values (mark 10%); the changes are 37% off; 6 of 6 go the right way. This met our marks."], "members": [{"member": "AlN", "r²SCAN+rVV10": 135.5, "r²SCAN": 135.1, "PBEsol": 134.5, "LDA": 136.8}, {"member": "Al0.75Sc0.25N", "r²SCAN+rVV10": 119.1, "r²SCAN": 119.3, "PBEsol": 118.4, "LDA": 119.9}, {"member": "Al0.67Sc0.33N", "r²SCAN+rVV10": 112.8, "r²SCAN": 113.4, "PBEsol": 111.9, "LDA": 112.6}, {"member": "Al0.83Sc0.17N", "r²SCAN+rVV10": 124.9, "r²SCAN": 124.8, "PBEsol": 124.2, "LDA": 126.1}], "agreement": {"margin": 0.3, "all methods": {"on_each_member's_sign": {"agree": 4, "disagree": 0}, "on_each_pair's_order": {"agree": 6, "disagree": 0}}, "r²SCAN against r²SCAN+rVV10": {"on_each_member's_sign": {"agree": 4, "disagree": 0}, "on_each_pair's_order": {"agree": 6, "disagree": 0}, "mean_difference": 0.075, "mean_absolute_difference_as_percent_of_the_mean_size": 0.3, "mean_absolute_difference_in_changes_between_members_as_percent_of_their_mean_size": 4.5}, "PBEsol against r²SCAN+rVV10": {"on_each_member's_sign": {"agree": 4, "disagree": 0}, "on_each_pair's_order": {"agree": 6, "disagree": 0}, "mean_difference": -0.825, "mean_absolute_difference_as_percent_of_the_mean_size": 0.7, "mean_absolute_difference_in_changes_between_members_as_percent_of_their_mean_size": 1.5}, "LDA against r²SCAN+rVV10": {"on_each_member's_sign": {"agree": 4, "disagree": 0}, "on_each_pair's_order": {"agree": 6, "disagree": 0}, "mean_difference": 0.775, "mean_absolute_difference_as_percent_of_the_mean_size": 0.7, "mean_absolute_difference_in_changes_between_members_as_percent_of_their_mean_size": 6.6}}}]}